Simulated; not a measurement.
{"formula": "ScZrAg6", "space_group": "C2/m", "property": "electric field gradients and quadrupole couplings", "method": {"name": "r²SCAN", "program": "dft", "known_error": "In our tests on 74 crystals, 83 quadrupole couplings of various elements lay typically 10% from the measured ones, and within 25% four times in five, though small ones can be far off."}, "notes": ["The gradients are for atoms at rest. Vzz is the tensor's principal value of largest size. A coupling is the size of eQVzz/h, for the isotope's tabulated quadrupole moment Q (Stone, IAEA, INDC(NDS)-0833, 2021). A site's number counts its element's sites in the structure's order."], "caution": "Some of these results are doubtful; see the notes after them.", "values": {"sites": {"Sc": {"Vzz_1e21_V_per_m2": 2.13, "asymmetry": 0.04, "Vzz_axis": "at 47° to its shortest bond (to Ag)", "isotope": "45Sc", "quadrupole_coupling_size_MHz": 11.3, "highest_NQR_line_MHz": 2.43}, "Zr": {"Vzz_1e21_V_per_m2": 5.53, "asymmetry": 0.06, "isotope": "91Zr", "quadrupole_coupling_size_MHz": 23.5, "highest_NQR_line_MHz": 7.05}, "Ag1": {"Vzz_1e21_V_per_m2": -3.31, "asymmetry": 0.18}, "Ag2": {"Vzz_1e21_V_per_m2": -3.2, "asymmetry": 0.21}, "Ag3": {"Vzz_1e21_V_per_m2": -0.79, "asymmetry": 0.36}}}, "structure": {"cell": {"a": 9.036, "b": 4.279, "c": 8.576, "beta": 118.32}, "sites": [["Sc", "2a", 0, 0, 0], ["Zr", "2c", 0, 0, 0.5], ["Ag", "4i", 0.2489, 0, 0.374], ["Ag", "4i", 0.2508, 0, 0.8757], ["Ag", "4i", 0.5004, 0, 0.75]], "relaxed_in": "r²SCAN", "starting_structure": "a calculated one from the Alexandria database"}, "ground_state": {"method": "r²SCAN", "program": "dft", "energy_above_hull_meV_per_atom": 64, "magnetic_order": "none"}, "notes_on_the_results": {"notes": ["At Zr, Ag1, Ag2 and Ag3, a coarser mesh of k-points may change the gradient by up to a quarter, or by 0.04 × 10²¹ V/m² where it is small."]}, "run_times": {"this_property": ["r²SCAN single point with electric field gradients, 2 runs (8 atoms): 12 s (1,200 k-points) and 31 s (2,880 k-points) on 16 vCPUs (Intel Xeon)."]}}